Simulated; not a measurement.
{"formula": "CoSe2", "space_group": "Pa-3", "property": "relaxed structure and ground state", "method": {"name": "vdW-DF3-opt2", "program": "VASP 6.6.1", "in_general": "The crystal is relaxed with density functional theory in VASP, a plane-wave PAW code, using vdW-DF3-opt2, a nonlocal van der Waals functional, with spin. DFT starts from a learned potential's guess (PET-MAD or PET-OMat) where that lies near the starting structure, and from the starting structure too where the guess goes far. A few collinear magnetic orders are tried wherever a moment survives, and the relaxation keeps the starting symmetry unless such an order lowers it. All this is at 0 K, for perfectly ordered crystals, without zero-point energy, spin–orbit coupling or a Hubbard U. VASP gives the energies, forces and stresses, and our own optimiser moves the atoms and the cell, with the stress corrected for the finite cutoff.", "caveats": ["The ground state's runs didn't search the filling of the open d or f shell, so a state of lower energy, perhaps with a gap, may have been missed."]}, "caution": "Some of these results are doubtful; see the notes after them.", "values": {"volume_Å3_per_atom": 16.18, "density_g_per_cm3": 7.42, "formation_energy_eV_per_atom": -0.338, "band_gap_eV": 0.0, "magnetic_order": "ferromagnetic", "net_spin_moment_μB_per_formula_unit": 0.08, "largest_atomic_spin_moment_μB": 0.07}, "structure": {"cell": {"a": 5.79}, "sites": [["Co", "4a", 0, 0, 0], ["Se", "8c", 0.3715, 0.3715, 0.3715]], "relaxed_in": "vdW-DF3-opt2", "starting_structure": "a measured one from the Crystallography Open Database", "before_relaxation": {"space_group": "Pa-3", "cell": {"a": 5.859}, "sites": [["Co", "4a", 0, 0, 0], ["Se", "8c", 0.3795, 0.3795, 0.3795]]}}, "measured": ["Measured at an unlisted temperature: a = 5.859 Å (Acta Chemica Scandinavica, 1969; COD 9012536). The relaxed volume is 3.5% smaller. In the measured cell, the relaxed fractional coordinates put every atom within 0.09 Å of its measured place."], "notes_on_the_results": {"notes": ["Relaxed CoSe₂: space group Pa-3, 12 atoms in the primitive cell, 16.18 Å³ per atom, 7.42 g/cm³", "Neighbours: Co has 6 Se at 2.39 Å [CoSe₆ octahedron, angles 84 to 96°]. Se has 3 Co at 2.39 Å and 1 Se at 2.58 Å.", "Formation energy: −0.338 eV per atom, from ferromagnetic hcp Co (space group P6_3/mmc) and trigonal Se (space group P3_121).", "Magnetism: undecided, since the lowest states are too close to rank with confidence. The results here are for one of them, which is ferromagnetic, with a net moment of 0.08 μB per formula unit (μ₀M = 0.019 T). The moments within atomic spheres, whose radii are about 0.4 of each atom's shortest bond and so grow with it, are Co 0.07 μB. DFT often gives a metal weak moments that the real one lacks, so these may not be real.", "This is the lowest state found from 16 collinear starts. On the structure relaxed from parallel spins, rougher runs with fewer k-points give the states these energies in meV per Co, by the share of Co–Co pairs that are opposed: parallel (0.2 μB on Co), 0; 1/3 at 4.09 Å, +8.3; no moments, +9.0. With each relaxed and with the full k-points, the best other state lies 0.2 meV per Co higher.", "Band gap (vdW-DF3-opt2): none, so it is a metal. The density of states at the Fermi level, averaged over about 0.1 eV, is 0.90 per eV per atom. Its spin polarisation is 4%, in favour of the minority spin."]}, "run_times": {"this_calculation": ["VASP, vdW-DF3-opt2 single point, 20 runs (12 atoms): from 32 s (128 k-points, light settings) to 13 min (250 k-points, spin-polarised) on 16 vCPUs, summing to 40 min.", "VASP, vdW-DF3-opt2 single point, 7 runs (24 atoms, spin-polarised, light settings): from 4.9 min (64 k-points) to 7.6 min (4×4×4 k-mesh) on 32 vCPUs, summing to 45 min.", "The learned potential PET-OMat, finite-difference Hessian to precondition DFT's relaxation, 5 runs (12 atoms): 6 to 9 s each on 4 vCPUs, summing to 38 s.", "VASP, vdW-DF3-opt2 relaxation, 5 runs (12 atoms, 5×5×5 k-mesh): from 1.8 min (4 steps) to 16 min (spin-polarised, 6 steps) on 16 vCPUs, summing to 45 min.", "VASP, vdW-DF3-opt2 single point with band energies (12 atoms, 250 k-points, bands at 65 k-points, spin-polarised): 4.0 min on 16 vCPUs (Intel Xeon).", "Together these used 48 vCPU-hours."]}}